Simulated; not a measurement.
{"formula": "Sc3Co8In", "space_group": "P3m1", "property": "Bader charges", "method": {"name": "r²SCAN, with Bader's analysis of the density", "program": "our DFT code", "known_error": "In our tests on over 100 crystals, our DFT code's and VASP's mean charges of an element differed by 0.01 e in the median, and by about 0.3 e at most, in perchlorates, where our DFT code's match a calculation with all the electrons."}, "notes": ["Sites are numbered by element in the order of the structure's list, and are given only where an element's atoms differ by 0.05 e or more.", "A Bader charge is not an oxidation state: in a salt it's usually smaller, and in an alloy it also counts how the atoms share the space.", "Our own script averages the atoms' charges, and gives any maximum of the density on a bond between two like atoms of a non-metal or metalloid to those atoms.", "Electrons between the atoms, as in an electride, count as an atom's unless the density has a maximum there.", "The remaining notes are on the crystal's structure and ground state.", "r²SCAN puts the magnetic metals Cr, Fe and Co too low in energy beside many of their compounds, so one that has been made can seem unstable, most of all where that element is among its competing phases.", "r²SCAN can give a metal moments that are too large, or that the real one lacks, and can choose the wrong order."], "structure": {"cell": {"a": 4.852, "c": 8.108}, "sites": [["Sc", "1a", 0, 0, 0], ["Sc", "1a", 0, 0, 0.3788], ["Sc", "1b", "1/3", "2/3", 0.5133], ["Co", "1c", "2/3", "1/3", 0.4382], ["Co", "1c", "2/3", "1/3", 0.9458], ["Co", "3d", 0.4989, 0.5011, 0.1934], ["Co", "3d", 0.8341, 0.1659, 0.6901], ["In", "1b", "1/3", "2/3", 0.8814]], "relaxed_in": "r²SCAN", "starting_structure": "a calculated one from the Alexandria database"}, "values": {"mean_charges_e": {"Sc": 1.49, "Co": -0.57, "In": 0.07}, "charges_of_unlike_sites_e": {"Co1": -0.68, "Co2": -0.44, "Co3": -0.62, "Co4": -0.53}, "mean_basin_volumes_Å3": {"Sc": 10.6, "Co": 14.5, "In": 17.8}}, "ground_state": {"method": "r²SCAN", "program": "our DFT code", "energy_above_hull_meV_per_atom": 3, "magnetic_order": "ferromagnetic"}, "run_times": {"this_property": ["Our DFT code, r²SCAN single point with Bader charges (12 atoms, 600 k-points, spin-polarised): 76 s on 16 vCPUs (AMD EPYC)."]}}